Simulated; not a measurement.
{"formula": "BaSrCu2S2F2", "space_group": "P4mm", "property": "surface energy and band edges", "of": {"face": "(1 0 2)", "terminations": ["half a plane of F, with Cu at 1.36 Å beneath it as cut", "half a plane of F, with Cu at 0.13 Å and Sr at 0.54 Å beneath it as cut"]}, "method": {"name": "r²SCAN on a slab", "program": "dft"}, "notes": ["The cut leaves half of one plane on each side, and a face that ends in a whole plane can have very different values.", "The slab's two sides differ, so its energy and stress are their means, and any pair of numbers is in the order of the terminations.", "The slab is bare and stoichiometric. A learned potential (PET-OMat) chose its cut.", "The remaining notes are on the crystal's structure and ground state.", "r²SCAN puts Cu's and Ag's filled d levels too high, so such a compound's gap is typically 0.6 to 1.1 eV too narrow, and can close."], "caution": "Some of these results are doubtful; see the notes after them.", "values": {"mean_surface_energy_J_per_m2": null, "ionisation_energy_eV": null, "electron_affinity_eV": null}, "structure": {"cell": {"a": 4.012, "c": 8.879}, "sites": [["Ba", "1a", 0, 0, 0], ["Sr", "1b", 0.5, 0.5, 0.3485], ["Cu", "2c", 0.5, 0, 0.6664], ["S", "1a", 0, 0, 0.5169], ["S", "1b", 0.5, 0.5, 0.8195], ["F", "2c", 0.5, 0, 0.1887]], "relaxed_in": "r²SCAN", "starting_structure": "a calculated one from the Open Quantum Materials Database", "slab": {"atoms": 96, "thickness_A": 17.9, "surface_cell": {"a": 8.02, "b": 11.97, "gamma": 90.0}}}, "ground_state": {"method": "r²SCAN", "program": "dft", "energy_above_hull_meV_per_atom": 8, "magnetic_order": "none"}, "notes_on_the_results": {"notes": ["Those differ slightly, which adds to the error of any difference between the runs, and can by itself fail a check.", "As cut, the slab has an electric field inside, from a polar cut or from charge that passes between its sides, and it wasn't relaxed. Another termination of this face needn't have one. Such a field tilts a slab's levels, and makes its energy depend on its thickness. So its figures are unreliable, and none is given as a value.", "The cut breaks 4.2 Ba–F (2.61 Å), 4.2 Ba–S (3.26 Å), 4.2 Cu–S (2.41 to 2.42 Å), 4.2 Sr–S (3.21 Å) and 2.1 Sr–F (2.46 Å) bonds per nm², besides 4.2 Cu–Cu (2.84 Å) contacts, for the two new faces together."], "on_the_method": {"known_error": "None applies, since it gives no value."}}, "run_times": {"this_property": ["The learned potential PET-OMat, first guess at the structure, which DFT may not use (8 atoms): 7 s on 4 vCPUs (AMD EPYC).", "The learned potential PET-OMat, screening and relaxations of candidate slabs, 4 runs (at most 128 atoms): from 30 s (1 face) to 3.3 min (13 faces) on 16 vCPUs, summing to 5.3 min.", "r²SCAN single point, 10 runs: from 21 s (40 atoms, 15 k-points, cell with vacuum) to 11 min (96 atoms, 35 k-points, cell with vacuum) on 16 vCPUs (Intel Xeon), summing to 18 min.", "r²SCAN single point, 10 runs: from 13 s (8 atoms, 90 k-points) to 2.2 min (8 atoms, 1,512 k-points) on 4 vCPUs (Intel Xeon), summing to 6.2 min.", "r²SCAN relaxation in a fixed cell, 4 runs (cell with vacuum): from 21 s (24 atoms, 8 k-points, 5 steps) to 59 s (40 atoms, 18 k-points, 8 steps) on 16 vCPUs (Intel Xeon), summing to 2.6 min.", "r²SCAN single point with band energies, 2 runs (40 atoms, cell with vacuum): 53 s (21 k-points, bands at 21 k-points) and 86 s (15 k-points, bands at 26 k-points) on 16 vCPUs (Intel Xeon).", "r²SCAN single point with band energies, 2 runs (8 atoms, bands at 1 k-point): 10 s (75 k-points) and 12 s (64 k-points) on 4 vCPUs (Intel Xeon).", "HSE06 single point, 3 runs: from 14 s (8 atoms, 64 k-points) to 2.3 min (24 atoms, 8 k-points, cell with vacuum) on 16 vCPUs, summing to 3.3 min.", "r²SCAN single point, 6 runs (cell with vacuum): from 49 s (40 atoms, 15 k-points) to 7.8 min (48 atoms, 100 k-points) on 16 vCPUs (Intel Xeon), summing to 21 min.", "r²SCAN relaxation in a fixed cell, 3 runs (cell with vacuum): from 99 s (32 atoms, 9 k-points, 6 steps) to 12 min (48 atoms, 49 k-points, 6 steps) on 16 vCPUs (Intel Xeon), summing to 17 min.", "Together these used 19 vCPU-hours.", "These runs were for 6 cuts of its faces together."]}}